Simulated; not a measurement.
{"formula": "NdS2", "space_group": "P4/nmm", "property": "Bader charges", "method": {"name": "r²SCAN, with Bader's analysis of the density", "program": "our DFT code", "known_error": "In our tests on ten compounds of lanthanides with 4f in the core, our DFT code's charge on the lanthanide was 0.03 to 0.08 e higher than VASP's, and no other element's differed by more."}, "notes": ["Sites are numbered by element in the order of the structure's list, and are given only where an element's atoms differ by 0.05 e or more.", "A Bader charge is not an oxidation state: in a salt it's usually smaller, and in an alloy it also counts how the atoms share the space.", "Our own script averages the atoms' charges, and gives any maximum of the density on a bond between two like atoms of a non-metal or metalloid to those atoms.", "Electrons between the atoms, as in an electride, count as an atom's unless the density has a maximum there.", "The remaining notes are on the crystal's structure and ground state.", "A real form can lie above another if it is made at high pressure or temperature. DFT can also misrank two forms, as r²SCAN puts rutile above anatase, and hcp Co above bcc.", "Nd is calculated as trivalent, with its 4f electrons held in the core, so their moment and levels are left out. Its PAW file is pslibrary's, regenerated with an added f projector that was set by agreement with VASP."], "caution": "The crystal's structure or ground state is in some doubt; see the notes after the results.", "structure": {"origin_choice": 2, "cell": {"a": 3.981, "c": 8.199}, "sites": [["Nd", "2c", 0.25, 0.25, 0.2739], ["S", "2a", 0.75, 0.25, 0], ["S", "2c", 0.25, 0.25, 0.6334]], "relaxed_in": "r²SCAN", "starting_structure": "a calculated one from the Materials Project"}, "values": {"mean_charges_e": {"Nd": 1.95, "S": -0.98}, "charges_of_unlike_sites_e": {"S1": -0.66, "S2": -1.29}, "mean_basin_volumes_Å3": {"Nd": 17.7, "S": 23.6}}, "ground_state": {"method": "r²SCAN", "program": "our DFT code", "energy_above_hull_meV_per_atom": 94, "magnetic_order_without_4f_moments": "none"}, "notes_on_the_results": {"notes": ["The remaining notes are on the crystal's structure and ground state.", "The crystal lies 94 meV per atom above another structure of this formula, one from the Materials Project in space group P2_1/c."]}, "run_times": {"this_property": ["Our DFT code, r²SCAN single point with Bader charges (6 atoms, 648 k-points): 9 s on 4 vCPUs (AMD EPYC)."]}}